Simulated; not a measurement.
{"formula": "La3Ag2In", "space_group": "P-3m1", "property": "plasma frequency and Fermi velocity", "method": {"name": "r²SCAN", "program": "The DFT code and BoltzTraP2 26.3.1", "known_error": "In our tests on 28 metals, its plasma frequencies missed the measured ones by 13% in the median and were mostly too high, most of all in the magnets Fe and FeSn, at 1.7 and 2.6 times the measured."}, "notes": ["BoltzTraP2 interpolated the bands from 9551 irreducible k-points. The sums over the Fermi surface are at 300 K, without spin–orbit coupling. The plasma frequency is Drude's, unscreened. All electrons are taken to have one mean free path λ, which isn't calculated. Correlations that make electrons heavier are left out.", "These are the figures of the magnetic order that is given, and can change much with that order."], "caution": "The crystal's structure or ground state is in some doubt; see the notes after the results.", "structure": {"cell": {"a": 5.474, "c": 13.419}, "sites": [["La", "2c", 0, 0, 0.2422], ["La", "2d", "1/3", "2/3", 0.0741], ["La", "2d", "1/3", "2/3", 0.5808], ["Ag", "1a", 0, 0, 0], ["Ag", "1b", 0, 0, 0.5], ["Ag", "2d", "1/3", "2/3", 0.8274], ["In", "2d", "1/3", "2/3", 0.3279]], "relaxed_in": "r²SCAN", "starting_structure": "a calculated one from the Alexandria database"}, "values": {"plasma_frequency_eV": 2.54, "rms_fermi_velocity_1e5_m_per_s": 3.1, "resistivity_times_mean_free_path_1e-16_ohm_m2": 27.3, "lowest_plasma_frequency_eV": 2.38, "highest_plasma_frequency_eV": 2.61, "resistivity_times_mean_free_path_along_best_axis_1e-16_ohm_m2": 26.2, "resistivity_times_mean_free_path_along_worst_axis_1e-16_ohm_m2": 29.7, "spin_polarisation_of_current_percent": -17}, "ground_state": {"method": "r²SCAN", "program": "dft", "energy_above_hull_meV_per_atom": 16, "magnetic_order": "ferromagnetic", "kind_of_order_is_decided_in_this_method": false}, "notes_on_the_results": {"notes": ["The plasma frequency is 2.61 eV in the ab plane and 2.38 along c, with a root mean square of 2.54.", "The resistivity times λ is 26.2 × 10⁻¹⁶ Ω m² in the ab plane and 29.7 along c, with a harmonic mean of 27.3.", "The mean plasma frequency is 1.63 eV for the majority spin and 1.94 eV for the minority spin, which add in squares. In these sums the two spins have 0.46 and 0.28 states per eV and atom, with root-mean-square velocities of 2.53 and 3.84 × 10⁵ m/s. With one relaxation time, the current's spin polarisation is 17%, in favour of the minority spin.", "The remaining notes are on the crystal's structure and ground state.", "The magnetic order is undecided, since the lowest states are too close to rank with confidence. DFT often gives a metal weak moments that the real one lacks, so this one's may not be real."]}, "run_times": {"this_property": ["r²SCAN single point with band energies, 35 runs (12 atoms, 243 k-points, spin-polarised): from 18 s (bands at 69 k-points) to 3.1 min (bands at 562 k-points) on 16 vCPUs, summing to 49 min.", "BoltzTraP2, band interpolation and Boltzmann transport, 5 runs (12 atoms): from 3 s (18 bands, 31 irreducible k-points) to 12 s (20 bands, 1,103 irreducible k-points) on 4 vCPUs (Intel Xeon), summing to 33 s.", "BoltzTraP2, band interpolation and Boltzmann transport, 2 runs (12 atoms, 20 bands): 1.8 min (3,297 irreducible k-points) and 6.5 min (9,551 irreducible k-points) on 32 vCPUs (Intel Xeon).", "Together these used 18 vCPU-hours."]}}